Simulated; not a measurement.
{"series": "Substitutes for O, and its vacancy, at the perfect basal screw dislocation (shuffle set) in ZnO", "what_changes": "the defect", "about": "These values are gathered from the members' own records, and the series may have further members that aren't given here. A pair of members is compared in the methods that have both. The methods disagree on it if two put it in opposite orders, each by more than any stated margin, and it's otherwise too close to tell if one is within that margin. Signs are counted likewise. A percentage is null where the mean size is within the margin. Agreement between methods doesn't show that they're right.", "quantities": [{"quantity": "the binding energy at the best place found, with the Fermi level at mid-gap unless a note says otherwise, in eV (positive for attraction)", "methods_and_checks": ["Plane-wave PAW DFT, on periodic arrays of dislocations 1 to 4 nm apart. r²SCAN relaxed the structures, and the other methods are single points. This kind of calculation missed its small check against measurements. In Si, r²SCAN binds neutral O 44% and neutral B 90% more strongly than measured, and neutral Au 53% more weakly, though measurements average over sites. A weaker check of sites, mostly against images of nitride alloys, passed with 9 of 10: in eight cases in GaN, AlN and diamond (four from one experiment) r²SCAN puts the solute on the observed side of the core, as its size alone would, and in GaN it picks the dislocation that gathers more Al, but not the one that gathers more Mg. Binding energies in other hosts, and the charge levels, are unchecked."], "members": [{"member": "vacancy", "note": "Its charge is +2 at the core and +2 in the perfect crystal.", "r²SCAN": 0.91, "HSE06": 0.97, "dielectric-dependent r²SCAN hybrid": 0.99}, {"member": "N", "r²SCAN": 0.46, "HSE06": 0.62, "dielectric-dependent r²SCAN hybrid": 0.65}, {"member": "F", "note": "Its charge is +1 at the core and +1 in the perfect crystal.", "r²SCAN": 0.36, "HSE06": 0.38, "dielectric-dependent r²SCAN hybrid": 0.4}, {"member": "P", "note": "Its charge is +3 at the core and +5 in the perfect crystal. The guest has left its site and is bonded to three or more O, as when it changes places with a neighbour, both at the core and in the perfect crystal. Its record lists doubts.", "r²SCAN": 3.18, "HSE06": 2.77, "dielectric-dependent r²SCAN hybrid": 2.96}, {"member": "S", "r²SCAN": 0.45, "HSE06": 0.54, "dielectric-dependent r²SCAN hybrid": 0.54}, {"member": "As", "note": "Its charge is +3 at the core and +3 in the perfect crystal. The guest has left its site and is bonded to three or more O, as when it changes places with a neighbour, but only in the perfect crystal. Its record lists doubts.", "r²SCAN": 2.68, "HSE06": 2.93, "dielectric-dependent r²SCAN hybrid": 3.25}, {"member": "Se", "r²SCAN": 0.61, "HSE06": 0.72, "dielectric-dependent r²SCAN hybrid": 0.71}, {"member": "Sb", "note": "Its charge is +3 at the core and +3 in the perfect crystal. The guest has left its site and is bonded to three or more O, as when it changes places with a neighbour, but only in the perfect crystal. Its record lists doubts.", "r²SCAN": 2.38, "HSE06": 2.66, "dielectric-dependent r²SCAN hybrid": 2.97}, {"member": "Te", "note": "Its charge is +2 at the core and 0 in the perfect crystal. Its record lists doubts.", "r²SCAN": 0.59, "HSE06": 1.2, "dielectric-dependent r²SCAN hybrid": 1.16}], "agreement": {"margin": 0.03, "all methods": {"on_each_member's_sign": {"agree": 9, "disagree": 0}, "on_each_pair's_order": {"agree": 31, "disagree": 2, "too_close_to_tell": 3}}, "HSE06 against r²SCAN": {"on_each_member's_sign": {"agree": 9, "disagree": 0}, "on_each_pair's_order": {"agree": 32, "disagree": 2, "too_close_to_tell": 2}, "mean_difference": 0.13, "mean_absolute_difference_as_percent_of_the_mean_size": 17.1, "mean_absolute_difference_in_changes_between_members_as_percent_of_their_mean_size": 24.0}, "dielectric-dependent r²SCAN hybrid against r²SCAN": {"on_each_member's_sign": {"agree": 9, "disagree": 0}, "on_each_pair's_order": {"agree": 31, "disagree": 2, "too_close_to_tell": 3}, "mean_difference": 0.223, "mean_absolute_difference_as_percent_of_the_mean_size": 21.1, "mean_absolute_difference_in_changes_between_members_as_percent_of_their_mean_size": 26.7}}}]}